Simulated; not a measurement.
{"formula": "Li2ScAlS4", "space_group": "Imma", "property": "spin–orbit splittings at the band edges", "method": {"name": "r²SCAN with spin–orbit coupling", "program": "dft", "known_error": "In our tests on 11 semiconductors with no atom heavier than tellurium, r²SCAN's split-off energies were typically 5% under the measured ones (in Carrier and Wei, arXiv:cond-mat/0403409), while its gaps are usually too narrow, and its spin splittings have had only one test against measurement (Sakano et al., arXiv:1205.3005)."}, "notes": ["The bands, and so the gap, were made self-consistent with spin–orbit coupling, with no atom moved.", "The crystal has an inversion, which with time reversal keeps every level twofold, so no band's spins are split.", "Coordinates of k are in the reciprocal axes of the conventional cell.", "The remaining notes are on the crystal's structure and ground state.", "The gap in r²SCAN is typically 20 to 30% too narrow, by our tests."], "structure": {"cell": {"a": 7.146, "b": 7.343, "c": 10.272}, "sites": [["Li", "4a", 0, 0, 0], ["Li", "4c", 0.25, 0.25, 0.25], ["Sc", "4b", 0, 0, 0.5], ["Al", "4d", 0.25, 0.25, 0.75], ["S", "8h", 0, 0.0223, 0.75], ["S", "8i", 0.2489, 0.25, 0.5088]], "relaxed_in": "r²SCAN", "starting_structure": "a calculated one from the Alexandria database"}, "values": {"r²SCAN_gap_without_the_coupling_eV": 2.15, "r²SCAN_gap_with_the_coupling_eV": 2.14, "valence_top_at": "near k = (0, 0.12, 0)", "conduction_bottom_at": "Γ", "valence_spin_splitting_meV": 0, "valence_spin_splitting_coefficient_α_eV_Å": 0, "conduction_spin_splitting_meV": 0, "conduction_spin_splitting_coefficient_α_eV_Å": 0}, "ground_state": {"method": "r²SCAN", "program": "dft", "energy_above_hull_meV_per_atom": 65, "magnetic_order": "none"}, "notes_on_the_results": {"notes": ["Without the coupling, neither edge is a threefold level that lies clear of the other bands, so no split-off energy is given."]}, "run_times": {"this_property": ["r²SCAN+SOC single point with band energies (16 atoms, 45 k-points, with a search for the band edges over many further k-points): 16 s on 16 vCPUs (Intel Xeon)."]}}